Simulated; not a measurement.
{"formula": "W3MoSe2S6", "space_group": "P3m1", "property": "electric field gradients and quadrupole couplings", "method": {"name": "r²SCAN+rVV10", "program": "dft", "known_error": "In our tests on 74 crystals, 83 quadrupole couplings of various elements lay typically 10% from the measured ones, and within 25% four times in five, though small ones can be far off."}, "notes": ["The gradients are for atoms at rest. Vzz is the tensor's principal value of largest size. A coupling is the size of eQVzz/h, for the isotope's tabulated quadrupole moment Q (Stone, IAEA, INDC(NDS)-0833, 2021). A site's number counts its element's sites in the structure's order.", "Spin–orbit coupling is left out, which can move the gradients at and beside W. In our tests it moved some heavy elements' by next to nothing, and Bi's in Bi₂Se₃ by over half.", "We haven't compared a gradient at W1, W2 and W3 with measurement, so the known error doesn't cover it.", "The remaining notes are on the crystal's structure and ground state.", "With spin–orbit coupling a gap in r²SCAN+rVV10 is usually too narrow, so it needn't be nearer the real one than the gap without."], "caution": "The crystal's structure or ground state is in some doubt; see the notes after the results.", "values": {"sites": {"W1": {"Vzz_1e21_V_per_m2": -13.6, "asymmetry": 0.0}, "W2": {"Vzz_1e21_V_per_m2": -18.4, "asymmetry": 0.0}, "W3": {"Vzz_1e21_V_per_m2": -18.3, "asymmetry": 0.0}, "Mo": {"Vzz_1e21_V_per_m2": -8.13, "asymmetry": 0.0, "isotope": "95Mo", "quadrupole_coupling_size_MHz": 4.33, "highest_NQR_line_MHz": 1.3}, "Se1": {"Vzz_1e21_V_per_m2": -6.72, "asymmetry": 0.0}, "Se2": {"Vzz_1e21_V_per_m2": -6.8, "asymmetry": 0.0}, "S1": {"Vzz_1e21_V_per_m2": -5.61, "asymmetry": 0.0, "Vzz_axis": "along c", "isotope": "33S", "quadrupole_coupling_size_MHz": 9.41, "highest_NQR_line_MHz": 4.71}, "S2": {"Vzz_1e21_V_per_m2": -5.69, "asymmetry": 0.0, "Vzz_axis": "along c", "isotope": "33S", "quadrupole_coupling_size_MHz": 9.55, "highest_NQR_line_MHz": 4.78}, "S3": {"Vzz_1e21_V_per_m2": -5.01, "asymmetry": 0.0, "Vzz_axis": "along c", "isotope": "33S", "quadrupole_coupling_size_MHz": 8.42, "highest_NQR_line_MHz": 4.21}, "S4": {"Vzz_1e21_V_per_m2": -4.95, "asymmetry": 0.0, "Vzz_axis": "along c", "isotope": "33S", "quadrupole_coupling_size_MHz": 8.3, "highest_NQR_line_MHz": 4.15}, "S5": {"Vzz_1e21_V_per_m2": -4.99, "asymmetry": 0.0, "Vzz_axis": "along c", "isotope": "33S", "quadrupole_coupling_size_MHz": 8.37, "highest_NQR_line_MHz": 4.19}, "S6": {"Vzz_1e21_V_per_m2": -5.01, "asymmetry": 0.0, "Vzz_axis": "along c", "isotope": "33S", "quadrupole_coupling_size_MHz": 8.41, "highest_NQR_line_MHz": 4.2}}}, "structure": {"cell": {"a": 3.202, "c": 25.288}, "sites": [["W", "1a", 0, 0, 0], ["W", "1a", 0, 0, 0.4993], ["W", "1b", "1/3", "2/3", 0.7454], ["Mo", "1b", "1/3", "2/3", 0.2539], ["Se", "1b", "1/3", "2/3", 0.0673], ["Se", "1b", "1/3", "2/3", 0.9327], ["S", "1a", 0, 0, 0.1927], ["S", "1a", 0, 0, 0.315], ["S", "1a", 0, 0, 0.684], ["S", "1a", 0, 0, 0.8068], ["S", "1b", "1/3", "2/3", 0.438], ["S", "1b", "1/3", "2/3", 0.5607]], "relaxed_in": "r²SCAN+rVV10", "starting_structure": "a calculated one from the Alexandria database"}, "ground_state": {"method": "r²SCAN+rVV10", "program": "dft", "energy_above_hull_meV_per_atom": 26, "magnetic_order": "none"}, "notes_on_the_results": {"notes": ["By Löwdin's projections, S1's p orbital along the axis of Vzz holds 1.55 electrons, and the two across it 1.39 each on average; S2's p orbital along the axis of Vzz holds 1.55 electrons, and the two across it 1.39 each on average; S3's p orbital along the axis of Vzz holds 1.56 electrons, and the two across it 1.40 each on average. These counts move charge from anions to cations, so they compare only between sites with like neighbours, and to about 0.03 electron. In our tests an imbalance of under 0.2 electron followed the gradient poorly.", "The remaining notes are on the crystal's structure and ground state.", "At its size, the gap in r²SCAN+rVV10 is typically 20 to 40% too narrow, by our tests, and can be under half the real one."]}, "run_times": {"this_property": ["r²SCAN+rVV10 single point with electric field gradients (12 atoms, 225 k-points): 26 s on 4 vCPUs (AMD EPYC).", "r²SCAN+rVV10 single point (12 atoms, 225 k-points): 37 s on 4 vCPUs (AMD EPYC).", "Together these used 4.2 vCPU-minutes."]}}